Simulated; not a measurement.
{"formula": "Ba3SrCo4O12", "space_group": "Pmm2", "property": "effective masses", "method": {"name": "r²SCAN+U without spin–orbit coupling or phonons, as the bare bands' conductivity masses, averaged over each edge's carriers at 300 K", "program": "The DFT code and BoltzTraP2 26.3.1"}, "notes": ["A carrier's mass is the harmonic mean over directions.", "The distance to the next band is the least at one k-point, among the states within 0.1 eV of the edge.", "The moments are held in their order, which a real crystal may have lost at 300 K. Another order, even of nearly the same energy, can halve or double a heavy mass.", "Values are capped at 50 mₑ. A heavier mass is only rough, and the interpolation's noise can make it far too light.", "The calculated cell is nearly 4 copies of a smaller one. That folds the bands, so the next band can be the same one, brought from another wavevector.", "These masses can depend strongly on the U, and with the same U two codes differed by a quarter in one of our tests. Real carriers in such a crystal may hop as small polarons, which are left out.", "The remaining notes are on the crystal's structure and ground state.", "In our tests on oxides, the gap in r²SCAN with a U missed measured ones by 0.5 eV on average, and was about as often too wide as too narrow.", "r²SCAN+U can choose the wrong magnetic order, or give one to a crystal that really has none."], "caution": "Some of these results are doubtful; see the notes after them.", "values": {"electron_mass_mₑ": 21, "electron_masses_by_direction_mₑ": {"along a": 7.0, "along c": "over 50", "along b": "over 50"}, "electron_density_of_states_mass_mₑ": 19, "effective_density_of_conduction_states_at_300_K_per_cm3": 2.1e+21, "distance_to_the_next_conduction_band_of_its_spin_eV": 0.0, "hole_mass_mₑ": 3.4, "hole_masses_by_direction_mₑ": {"along b": 1.6, "along a": 4.2, "along c": "over 50"}, "hole_density_of_states_mass_mₑ": 4.8, "effective_density_of_valence_states_at_300_K_per_cm3": 2.7e+20, "distance_to_the_next_valence_band_of_its_spin_eV": 0.05}, "structure": {"cell": {"a": 4.749, "b": 5.611, "c": 9.705}, "sites": [["Ba", "1a", 0, 0, 0], ["Ba", "1b", 0, 0.5, 0.4976], ["Ba", "1c", 0.5, 0, 0.6665], ["Sr", "1d", 0.5, 0.5, 0.1645], ["Co", "2e", 0.2498, 0, 0.329], ["Co", "2f", 0.2498, 0.5, 0.8365], ["O", "1a", 0, 0, 0.4804], ["O", "1b", 0, 0.5, 0.9872], ["O", "1c", 0.5, 0, 0.1788], ["O", "1d", 0.5, 0.5, 0.6859], ["O", "2g", 0, 0.2236, 0.2552], ["O", "2g", 0, 0.2785, 0.7605], ["O", "2h", 0.5, 0.2249, 0.4013], ["O", "2h", 0.5, 0.28, 0.9133]], "relaxed_in": "r²SCAN+U (U = 2.3 eV on Co)", "starting_structure": "a calculated one from the Materials Project"}, "ground_state": {"method": "r²SCAN+U", "program": "dft", "energy_above_hull_meV_per_atom": 11, "magnetic_order": "antiferromagnetic", "kind_of_order_is_decided_in_this_method": false}, "notes_on_the_results": {"notes": ["Electrons: 7.05 mₑ along a, 440 along c and 1300 along b, with a harmonic mean of 20.7. Their density-of-states mass, with all bands and valleys, is 19.1 mₑ. At the edge's own wavevector, the next band of its spin lies 0.01 eV higher. Among the states within 0.1 eV of the edge, that vertical distance falls to zero.", "Holes: 1.58 mₑ along b, 4.22 along a and 680 along c, with a harmonic mean of 3.44. Their density-of-states mass, with all bands and valleys, is 4.85 mₑ. At the edge's own wavevector, the next band of its spin lies 0.08 eV lower. Among the states within 0.1 eV of the edge, that vertical distance falls to about 0.05 eV.", "The gap of these bands, 1.45 eV, is well under HSE06's, 2.80, but HSE06 can overstate the gaps of such compounds, so either may be the nearer.", "The remaining notes are on the crystal's structure and ground state.", "The magnetic order is undecided, since the lowest states are too close to rank with confidence.", "The gap depends on the order: in r²SCAN+U and on the same k-points, another state, with a net moment of 4.0 μB per formula unit, has a gap that is 0.10 eV narrower."], "on_the_method": {"known_error": "We have no test on magnets or on bands as narrow as its electrons' and holes', whose masses depend strongly on the functional and the U, and whose real carriers often hop as small polarons."}}, "run_times": {"this_property": ["r²SCAN+U single point with band energies, 7 runs (40 atoms, 72 k-points, spin-polarised): from 1.7 min (bands at 35 k-points) to 7.0 min (bands at 257 k-points) on 16 vCPUs (AMD EPYC), summing to 34 min.", "BoltzTraP2, band interpolation and Boltzmann transport (40 atoms, 26 bands, 500 irreducible k-points): 7 s on 4 vCPUs (AMD EPYC).", "Together these used 9.0 vCPU-hours."]}}